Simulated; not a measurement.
{"formula": "C13H13F3N2O2", "space_group": "P-1", "property": "electric field gradients and quadrupole couplings", "method": {"name": "r²SCAN+rVV10", "program": "dft", "known_error": "In our tests on 74 crystals, 83 quadrupole couplings of various elements lay typically 10% from the measured ones, and within 25% four times in five, though small ones can be far off."}, "notes": ["The gradients are for atoms at rest. Vzz is the tensor's principal value of largest size. A coupling is the size of eQVzz/h, for the isotope's tabulated quadrupole moment Q (Stone, IAEA, INDC(NDS)-0833, 2021). A site's number counts its element's sites in the structure's order.", "Our tests had no ²H, and no ¹⁴N in a molecule. Where water or a CH₃, NH₃ or NH₄ group turns, a measured coupling is an average, and can be far smaller.", "The remaining notes are on the crystal's structure and ground state.", "In a crystal of molecules, the gap in r²SCAN+rVV10 was typically 35 to 45% narrower than by G₀W₀ in our tests."], "caution": "Some of these results are doubtful; see the notes after them.", "values": {"sites": {"C1": {"Vzz_1e21_V_per_m2": 4.7, "asymmetry": 0.06}, "C2": {"Vzz_1e21_V_per_m2": 0.65, "asymmetry": 0.07}, "C3": {"Vzz_1e21_V_per_m2": -3.23, "asymmetry": 0.83}, "C4": {"Vzz_1e21_V_per_m2": 1.31, "asymmetry": 0.37}, "C5": {"Vzz_1e21_V_per_m2": 0.27, "asymmetry": 0.51}, "C6": {"Vzz_1e21_V_per_m2": -2.93, "asymmetry": 0.42}, "C7": {"Vzz_1e21_V_per_m2": 2.08, "asymmetry": 0.23}, "C8": {"Vzz_1e21_V_per_m2": 2.61, "asymmetry": 0.1}, "C9": {"Vzz_1e21_V_per_m2": -2.59, "asymmetry": 0.18}, "C10": {"Vzz_1e21_V_per_m2": -1.55, "asymmetry": 0.25}, "C11": {"Vzz_1e21_V_per_m2": 2.1, "asymmetry": 0.23}, "C12": {"Vzz_1e21_V_per_m2": -4.3, "asymmetry": 0.04}, "C13": {"Vzz_1e21_V_per_m2": 2.35, "asymmetry": 0.18}, "H1": {"Vzz_1e21_V_per_m2": 2.78, "asymmetry": 0.03, "isotope": "2H", "quadrupole_coupling_size_MHz": 0.192, "highest_NQR_line_MHz": 0.146}, "H2": {"Vzz_1e21_V_per_m2": 2.84, "asymmetry": 0.03, "isotope": "2H", "quadrupole_coupling_size_MHz": 0.196, "highest_NQR_line_MHz": 0.149}, "H3": {"Vzz_1e21_V_per_m2": 2.7, "asymmetry": 0.08, "isotope": "2H", "quadrupole_coupling_size_MHz": 0.186, "highest_NQR_line_MHz": 0.143}, "H4": {"Vzz_1e21_V_per_m2": 2.73, "asymmetry": 0.08, "isotope": "2H", "quadrupole_coupling_size_MHz": 0.189, "highest_NQR_line_MHz": 0.145}, "H5": {"Vzz_1e21_V_per_m2": 2.84, "asymmetry": 0.03, "isotope": "2H", "quadrupole_coupling_size_MHz": 0.196, "highest_NQR_line_MHz": 0.149}, "H6": {"Vzz_1e21_V_per_m2": 2.82, "asymmetry": 0.03, "isotope": "2H", "quadrupole_coupling_size_MHz": 0.195, "highest_NQR_line_MHz": 0.148}, "H7": {"Vzz_1e21_V_per_m2": 2.78, "asymmetry": 0.03, "isotope": "2H", "quadrupole_coupling_size_MHz": 0.192, "highest_NQR_line_MHz": 0.146}, "H8": {"Vzz_1e21_V_per_m2": 2.84, "asymmetry": 0.04, "isotope": "2H", "quadrupole_coupling_size_MHz": 0.197, "highest_NQR_line_MHz": 0.149}, "H9": {"Vzz_1e21_V_per_m2": 3.22, "asymmetry": 0.2, "isotope": "2H", "quadrupole_coupling_size_MHz": 0.223, "highest_NQR_line_MHz": 0.178}, "H10": {"Vzz_1e21_V_per_m2": 2.9, "asymmetry": 0.05, "isotope": "2H", "quadrupole_coupling_size_MHz": 0.2, "highest_NQR_line_MHz": 0.153}, "H11": {"Vzz_1e21_V_per_m2": 3.52, "asymmetry": 0.18, "isotope": "2H", "quadrupole_coupling_size_MHz": 0.243, "highest_NQR_line_MHz": 0.194}, "H12": {"Vzz_1e21_V_per_m2": 2.88, "asymmetry": 0.08, "isotope": "2H", "quadrupole_coupling_size_MHz": 0.199, "highest_NQR_line_MHz": 0.153}, "H13": {"Vzz_1e21_V_per_m2": 2.94, "asymmetry": 0.07, "isotope": "2H", "quadrupole_coupling_size_MHz": 0.203, "highest_NQR_line_MHz": 0.156}, "O1": {"Vzz_1e21_V_per_m2": 15.5, "asymmetry": 0.43, "isotope": "17O", "quadrupole_coupling_size_MHz": 9.57, "highest_NQR_line_MHz": 2.78}, "O2": {"Vzz_1e21_V_per_m2": -14.3, "asymmetry": 0.21, "isotope": "17O", "quadrupole_coupling_size_MHz": 8.88, "highest_NQR_line_MHz": 2.64}, "N1": {"Vzz_1e21_V_per_m2": -8.21, "asymmetry": 0.6, "Vzz_axis": "at 90° to its shortest bond (to C)", "isotope": "14N", "quadrupole_coupling_size_MHz": 4.06, "highest_NQR_line_MHz": 3.65}, "N2": {"Vzz_1e21_V_per_m2": -11.9, "asymmetry": 0.82, "Vzz_axis": "at 67° to the line to its nearest atom, an H", "isotope": "14N", "quadrupole_coupling_size_MHz": 5.88, "highest_NQR_line_MHz": 5.61}, "F1": {"Vzz_1e21_V_per_m2": 27.1, "asymmetry": 0.06}, "F2": {"Vzz_1e21_V_per_m2": 27.3, "asymmetry": 0.08}, "F3": {"Vzz_1e21_V_per_m2": 27.1, "asymmetry": 0.06}}}, "structure": {"cell": {"a": 7.206, "b": 7.877, "c": 10.763, "alpha": 93.95, "beta": 85.55, "gamma": 93.99}, "sites": [["C", "2i", -0.0054, 0.1997, 0.3229], ["C", "2i", 0.0571, 0.7245, 0.5481], ["C", "2i", 0.1155, 0.2966, 0.1281], ["C", "2i", 0.1679, 0.699, 0.223], ["C", "2i", 0.1978, 0.4378, 0.06], ["C", "2i", 0.2166, 0.6099, 0.1007], ["C", "2i", 0.2694, 0.4237, 0.9321], ["C", "2i", 0.2959, 0.288, 0.8439], ["C", "2i", 0.3258, 0.5911, 0.8981], ["C", "2i", 0.3773, 0.3229, 0.7263], ["C", "2i", 0.4063, 0.6267, 0.7805], ["C", "2i", 0.4022, 0.1766, 0.6322], ["C", "2i", 0.4314, 0.4897, 0.6944], ["H", "2i", 0.017, 0.7067, 0.2385], ["H", "2i", 0.0641, 0.34, 0.4934], ["H", "2i", 0.097, 0.1035, 0.323], ["H", "2i", 0.1262, 0.8594, 0.7224], ["H", "2i", 0.1128, 0.8251, 0.4884], ["H", "2i", 0.1633, 0.6329, 0.5509], ["H", "2i", 0.2334, 0.8278, 0.2262], ["H", "2i", 0.2116, 0.6287, 0.2979], ["H", "2i", 0.2121, 0.9354, 0.0015], ["H", "2i", 0.252, 0.1589, 0.8666], ["H", "2i", 0.4273, 0.9048, 0.94], ["H", "2i", 0.4498, 0.7552, 0.7557], ["H", "2i", 0.5032, 0.4879, 0.3974], ["O", "2i", 0.0756, 0.3374, 0.2503], ["O", "2i", 0.0833, 0.1524, 0.0809], ["N", "2i", 0.2905, 0.699, 1.002], ["N", "2i", 0.3309, 0.875, 1.0104], ["F", "2i", 0.2386, 0.1131, 0.5877], ["F", "2i", 0.5257, 0.9569, 0.3194], ["F", "2i", 0.5154, 0.2176, 0.5319]], "relaxed_in": "r²SCAN+rVV10", "starting_structure": "a measured one from the Crystallography Open Database"}, "ground_state": {"method": "r²SCAN+rVV10", "program": "dft", "energy_above_hull_meV_per_atom": 278, "magnetic_order": "none"}, "notes_on_the_results": {"notes": ["By Löwdin's projections, N1's p orbital along the axis of Vzz holds 1.51 electrons, and the two across it 1.13 each on average; N2's p orbital along the axis of Vzz holds 1.77 electrons, and the two across it 1.17 each on average. These counts move charge from anions to cations, so they compare only between sites with like neighbours, and to about 0.03 electron. In our tests such counts followed large changes of a gradient, but not always those of about 10%.", "Where the asymmetry is near 1, Vzz's sign and axis say little.", "The remaining notes are on the crystal's structure and ground state.", "The crystal's relaxation moved far from the starting structure.", "Its volume ends 6% smaller and its cell's a ends 9% shorter than in the measured structure from which it began. The calculation leaves out thermal and zero-point expansion."]}, "run_times": {"this_property": ["r²SCAN+rVV10 single point with electric field gradients (66 atoms, 72 k-points): 29 s on 16 vCPUs (Intel Xeon).", "r²SCAN+rVV10 single point (66 atoms, 72 k-points): 1.9 min on 16 vCPUs (Intel Xeon).", "Together these used 38 vCPU-minutes."]}}